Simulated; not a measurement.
{"formula": "Ta2CAs", "space_group": "R3m", "property": "relaxed structure and formation energy", "method": {"name": "r²SCAN", "program": "dft", "known_error": "On compounds other than oxides and halides in our tests, it missed measured formation enthalpies by 0.06 eV per atom and volumes by 1.6% on average. Its competing phases and elements may have used any of our builds. Put on one zero, their energies agreed within 0.13 meV per atom in nine of ten, but about one magnetic run in fifty ended in another state."}, "notes": ["A learned potential took the relaxation's first steps, and DFT finished it. No distortion of lower symmetry was looked for, except any that an order of spins or orbitals brings, so the crystal may be unstable against one.", "The values with spin–orbit coupling rest on a further run, with no atom moved. All the others leave it out.", "The hull is built from a list of measured and predicted phases of these elements, in the same method. Most of those were relaxed by a learned potential and then loosely by DFT, which in a few left the potential's cell as it was.", "In our tests the cohesive energies of 22 transition metals missed by 0.4 eV per atom on average, and a compound carries its elements' errors in proportion.", "The states at the Fermi level are averaged over about 0.1 eV.", "A label such as Ta1 counts that element's sites, in the structure's order."], "caution": "Some of these results are doubtful; see the notes after them.", "structure": {"cell": {"a": 3.289, "c": 18.085}, "sites": [["Ta", "3a", 0, 0, 0], ["Ta", "3a", 0, 0, 0.2052], ["C", "3a", 0, 0, 0.6008], ["As", "3a", 0, 0, 0.7694]], "relaxed_in": "r²SCAN", "before_relaxation": {"source": "a calculated one from the Alexandria database", "space_group": "R3m", "cell": {"a": 3.288, "c": 18.37}, "sites": [["Ta", "3a", 0, 0, 0], ["Ta", "3a", 0, 0, 0.2057], ["C", "3a", 0, 0, 0.6017], ["As", "3a", 0, 0, 0.7698]]}}, "values": {"formation_energy_eV_per_atom": -0.603, "energy_above_hull_meV_per_atom": 64, "cohesive_energy_eV_per_atom": 7.2, "band_gap_eV": 0.0, "states_at_fermi_level_per_eV_per_atom": 0.42, "unenhanced_sommerfeld_coefficient_mJ_per_K2_per_mol_of_atoms": 0.98, "density_g_per_cm3": 13.19, "volume_Å3_per_atom": 14.12, "magnetic_order": "none", "formation_energy_with_spin_orbit_eV_per_atom": -0.599, "band_gap_with_spin_orbit_eV": 0.0, "states_at_fermi_level_with_spin_orbit_per_eV_per_atom": 0.4, "dimensions_of_bonding": 3, "is_polar": true, "nearest_neighbours_Å": {"Ta–C": 2.21, "Ta–As": 2.65}, "neighbours": {"Ta1": "3 C at 2.24 Å, 3 As at 2.66 Å and 9 Ta (3 at 3.00 and 6 at 3.29 Å) [TaC₃As₃ trigonal prism]", "Ta2": "3 C at 2.21 Å, 3 As at 2.65 Å and 9 Ta (3 at 3.00 and 6 at 3.29 Å) [TaC₃As₃ octahedron, angles 77 to 96°]", "C": "6 Ta (3 at 2.21 and 3 at 2.24 Å)", "As": "6 Ta (3 at 2.65 and 3 at 2.66 Å)"}, "lowest_mixture_of_other_formulas": [{"formula": "Ta6C5", "space_group": "P3_112", "share_of_atoms": 0.55, "formation_energy_eV_per_atom": -0.718, "structure_is_by_analogy": true}, {"formula": "TaAs", "space_group": "I4_1md", "share_of_atoms": 0.3, "formation_energy_eV_per_atom": -0.636, "structure_is_from": "the Materials Project"}, {"formula": "TaAs2", "space_group": "C2/m", "share_of_atoms": 0.15, "formation_energy_eV_per_atom": -0.537, "structure_is_from": "the Materials Project"}], "energy_above_that_mixture_meV_per_atom": 63}, "notes_on_the_results": {"notes": ["Through its 3 C and 3 As, each Ta shares a face with 1 Ta, edges with 9 Ta, and corners with 9 Ta (Ta–C/As–Ta 138 to 179°).", "The formation energy is relative to bcc Ta, graphite and black As (not its usual form).", "The crystal lies 64 meV per atom above another structure of this formula, one built by analogy with a form of Nb₂CAs, in space group P6_3/mmc. That structure has a formation energy of −0.667 eV per atom and 14.2 Å³ per atom, and is listed with 8 atoms in its primitive cell. On its own mesh of k-points, that structure's gap is zero in r²SCAN.", "No lower state came from starting with parallel spins."]}, "run_times": {"relaxation_and_ground_state": ["The learned potential PET-MAD, first guess at the structure, which DFT may not use (4 atoms): 11 s on 4 vCPUs (AMD EPYC).", "r²SCAN single point, 4 runs (4 atoms): from 6 s (578 k-points, light settings) to 10 s (578 k-points, spin-polarised, light settings) on 4 vCPUs (AMD EPYC), summing to 32 s.", "r²SCAN relaxation (4 atoms, 722 k-points, 5 steps): 14 s on 4 vCPUs (AMD EPYC).", "r²SCAN relaxation (4 atoms, 4,000 k-points, 5 steps): 15 s on 16 vCPUs (AMD EPYC).", "r²SCAN single point with band energies (4 atoms, 864 k-points, bands at 396 k-points): 16 s on 4 vCPUs (Intel Xeon).", "r²SCAN single point with density of states (4 atoms, 2,916 k-points): 23 s on 4 vCPUs (Intel Xeon).", "r²SCAN+SOC single point with density of states (4 atoms, 2,916 k-points): 21 s on 16 vCPUs (AMD EPYC).", "Together these used 16 vCPU-minutes."]}}